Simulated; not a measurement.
{"formula": "C7H7NO3", "space_group": "P-1", "property": "spin–orbit splittings at the band edges", "method": {"name": "r²SCAN with spin–orbit coupling", "program": "dft", "known_error": "In our tests on 11 semiconductors with no atom heavier than tellurium, r²SCAN's split-off energies were typically 5% under the measured ones (in Carrier and Wei, arXiv:cond-mat/0403409), while its gaps are usually too narrow, and its spin splittings have had only one test against measurement (Sakano et al., arXiv:1205.3005)."}, "notes": ["The bands, and so the gap, were made self-consistent with spin–orbit coupling, with no atom moved.", "The crystal has an inversion, which with time reversal keeps every level twofold, so no band's spins are split.", "Coordinates of k are in the reciprocal axes of the conventional cell.", "The remaining notes are on the crystal's structure and ground state.", "In a crystal of molecules, the gap in r²SCAN+rVV10 was typically 35 to 45% narrower than by G₀W₀ in our tests."], "values": {"r²SCAN_gap_without_the_coupling_eV": 2.71, "r²SCAN_gap_with_the_coupling_eV": 2.71, "valence_top_at": "near k = (−0.29, 0.04, 0.42)", "conduction_bottom_at": "zone-boundary point k = (0.5, 0, 0)", "valence_spin_splitting_meV": 0, "valence_spin_splitting_coefficient_α_eV_Å": 0, "conduction_spin_splitting_meV": 0, "conduction_spin_splitting_coefficient_α_eV_Å": 0}, "structure": {"cell": {"a": 5.519, "b": 7.731, "c": 8.357, "alpha": 73.56, "beta": 82.41, "gamma": 89.11}, "sites": [["C", "2i", 0.0059, 0.2063, 0.2441], ["C", "2i", 0.0521, 0.5026, 0.7662], ["C", "2i", 0.0936, 0.3514, 0.2924], ["C", "2i", 0.1009, 0.0241, 0.2761], ["C", "2i", 0.1925, 0.7309, 0.8448], ["C", "2i", 0.3386, 0.8169, 0.9312], ["C", "2i", 0.4107, 0.8319, 0.3873], ["H", "2i", 0.043, 0.3662, 0.7574], ["H", "2i", 0.2457, 0.3506, 0.3612], ["H", "2i", 0.2873, 0.7281, 0.4738], ["H", "2i", 0.2968, 0.9581, 0.9233], ["H", "2i", 0.3454, 0.4694, 0.909], ["H", "2i", 0.4572, 0.7999, 0.2682], ["H", "2i", 0.4259, 0.1522, 0.5585], ["O", "2i", 0.0169, 0.9021, 0.2332], ["O", "2i", 0.2961, 0.0052, 0.3592], ["O", "2i", 0.5, 0.7394, 0.0119], ["N", "2i", 0.222, 0.5544, 0.8471]], "relaxed_in": "r²SCAN+rVV10", "starting_structure": "a measured one from the Crystallography Open Database"}, "ground_state": {"method": "r²SCAN+rVV10", "program": "dft", "energy_above_hull_meV_per_atom": 243, "magnetic_order": "none"}, "notes_on_the_results": {"notes": ["Without the coupling, neither edge is a threefold level that lies clear of the other bands, so no split-off energy is given.", "The remaining notes are on the crystal's structure and ground state.", "Its volume ends 5% smaller than in the measured structure from which it began. The calculation leaves out thermal and zero-point expansion."]}, "run_times": {"this_property": ["r²SCAN single point, 2 runs (36 atoms): 7 s (36 k-points) and 21 s (120 k-points) on 16 vCPUs (Intel Xeon).", "r²SCAN single point with band energies, 2 runs (36 atoms, 36 k-points): 14 s (bands at 44 k-points) and 29 s (bands at 140 k-points) on 16 vCPUs (Intel Xeon).", "r²SCAN+SOC single point with band energies (36 atoms, 36 k-points, with a search for the band edges over many further k-points): 24 s on 16 vCPUs (Intel Xeon).", "Together these used 25 vCPU-minutes."]}}